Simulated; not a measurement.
{"formula": "Pu2N2F", "space_group": "C2/m", "property": "band gap", "method": {"name": "HSE06, without phonons or spin–orbit coupling", "program": "dft", "known_error": "We have no test on such magnets, and in our tests on four magnetic dioxides of actinides HSE06 missed the measured gap by 0.3 eV on average."}, "notes": ["HSE06's band edges were sought on its k-mesh, at points where the ground state's bands lie at or near their edges, and where its own levels pointed to a narrower gap. So a place that symmetry doesn't fix is usually taken from those bands, and is only rough.", "Spin–orbit coupling, which is left out, splits a partly filled f shell, and may change this gap markedly.", "Coordinates of k are in the reciprocal axes of the conventional cell.", "The remaining notes are on the crystal's structure and ground state.", "A partly filled 5f shell has several states in r²SCAN, and a calculation can end in one that is up to 0.1 eV per atom above the lowest, with another gap and another ranking of the magnetic orders. An order of the 5f electrons can distort a crystal far more here than it really does: in our tests it strained a cubic one by 3.5%.", "r²SCAN puts the filled 5f levels of plutonium too high and the empty ones too low, so the real gap may be much wider than r²SCAN's, as it was by 1.5 to 2 eV in our tests of three dioxides.", "r²SCAN can choose the wrong magnetic order, or give one to a crystal that really has none."], "caution": "The crystal's structure or ground state is in some doubt; see the notes after the results.", "structure": {"cell": {"a": 6.847, "b": 3.838, "c": 5.877, "beta": 93.08}, "sites": [["Pu", "4i", 0.3501, 0, 0.7304], ["N", "4i", 0.3322, 0, 0.346], ["F", "2a", 0, 0, 0]], "relaxed_in": "r²SCAN", "starting_structure": "a calculated one from the Alexandria database"}, "values": {"band_gap_eV": 0.46, "gap_type": "direct", "valence_top_at": "near k = (0.67, 0.01, −0.16)", "conduction_bottom_at": "near k = (0.67, 0.01, −0.16)", "least_direct_gap_eV": 0.46, "band_gap_with_spin_orbit_eV": null}, "ground_state": {"method": "r²SCAN", "program": "dft", "energy_above_hull_meV_per_atom": 52, "band_gap_eV": 0.09, "band_gap_with_spin_orbit_eV": 0.08, "magnetic_order": "ferromagnetic"}, "notes_on_the_results": {"notes": ["Both edges belong to the majority spin.", "HSE06 with spin–orbit coupling isn't set up here for magnets. The change that the coupling makes in r²SCAN would leave a gap of 0.44 eV, but what it does to this partly filled shell there needn't hold in HSE06.", "The remaining notes are on the crystal's structure and ground state.", "The crystal's relaxation began in space group P-3m1 with 5 atoms in the primitive cell, and didn't keep that symmetry.", "The ground state's moments on plutonium are the spins alone, without the orbital moments that spin–orbit coupling brings. The real moments on plutonium, and their order, may be quite different, or they may vanish."]}, "run_times": {"this_property": ["HSE06 single point with band energies, 4 runs (5 atoms, 108 k-points, spin-polarised): from 3.1 min (bands at 8 k-points) to 8.1 min (bands at 15 k-points) on 16 vCPUs (Intel Xeon), summing to 21 min.", "PBEsol+U single point, 2 runs (5 atoms, 36 k-points, spin-polarised): 10 to 46 s each on 4 vCPUs (Intel Xeon).", "PBEsol+U search for the lowest filling of the orbitals (5 atoms, 36 k-points, spin-polarised, light settings): 63 s on 4 vCPUs (Intel Xeon).", "Together these used 5.7 vCPU-hours."]}}